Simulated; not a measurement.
{"formula": "BaZrSi3O9", "space_group": "P-6c2", "property": "orbital make-up of the electronic states", "method": {"name": "r²SCAN, with Löwdin's projections of the states", "program": "our DFT code", "known_error": "In our tests on 61 crystals, our DFT code and VASP agreed within 0.05 eV on a centre and 1 point on a share nine times in ten, but another choice of orbitals often changes a share by 10 to 60% of itself, and typically moves a centre by 0.1 eV, or by 0.3 for an early metal's d and 0.7 for a metal's p."}, "notes": ["Our DFT code projects the states on free atoms' orbitals, made orthogonal by Löwdin's method, and our own script averages over energy, so counts and shares are approximate.", "A shell's centre is the mean energy of the middle 80% of its filled states, over all its element's atoms, and its marks are the means around their 10% and 90% points. Its count includes its share of the bonds, so a formally empty shell has one too.", "What a shell has below the lowest energy that is counted, as in the 2s bands of N, O and F, is left out, so its count can be short.", "Energies are from the valence-band top, and states are counted down to −12 eV, or −17 for Ba 5p. A shell may have gaps between its marks, so its centre is a mean and needn't be a level. Weight in a distant band can pull a mark far out, and the centre too.", "The shares of the highest filled and the lowest empty state are means over any states that are degenerate with them. Those within 0.3 eV can differ, since a flatter band nearby can outweigh that state.", "The rest of the states lies in shells that aren't named, such as most elements' outer s, or in no orbital, as between the atoms. At the lowest empty state it is so large that the named shells are a poor description. Most metals' empty p shells aren't projected on, so their neighbours' counts and shares take in part of that weight.", "The empty d shell of Ba is projected on for the shares, and not for the counts.", "The d shell of Ba is wide enough to take in part of the neighbours' states, so its weight in the filled states can be too high.", "These states are calculated without spin–orbit coupling, which would split Ba 5p.", "The remaining notes are on the crystal's structure and ground state.", "The gap in r²SCAN is typically 20 to 30% too narrow, by our tests."], "structure": {"cell": {"a": 6.785, "c": 10.059}, "sites": [["Ba", "2a", 0, 0, 0], ["Zr", "2c", "1/3", "2/3", 0], ["Si", "6k", 0.4436, 0.054, 0.25], ["O", "6k", 0.4213, 0.2842, 0.25], ["O", "12l", 0.0857, 0.4061, 0.117]], "relaxed_in": "r²SCAN", "starting_structure": "a calculated one from the Materials Project"}, "values": {"filled_shells": {"Ba 5p": {"electrons_per_atom": 5.9, "centre_eV": -10.4, "lower_mark_eV": -10.5, "upper_mark_eV": -9.8}, "Zr 4d": {"electrons_per_atom": 1.7, "centre_eV": -3.23, "lower_mark_eV": -5.2, "upper_mark_eV": -1.3}, "Si 3p": {"electrons_per_atom": 0.9, "centre_eV": -4.24, "lower_mark_eV": -6.5, "upper_mark_eV": -1.9}, "O 2p": {"electrons_per_atom": 5.1, "centre_eV": -2.45, "lower_mark_eV": -5.7, "upper_mark_eV": -0.6}}, "shares_within_0.3_eV_of_the_valence_band_top_percent": {"O 2p": 98, "the rest": 1}, "shares_within_0.3_eV_of_the_conduction_band_bottom_percent": {"Zr 4d": 50, "Ba 5d": 26, "O 2p": 8, "Si 3p": 3, "the rest": 12}, "shares_of_the_highest_filled_state_percent": {"O 2p": 99, "the rest": 1}, "shares_of_the_lowest_empty_state_percent": {"Ba 5d": 25, "O 2p": 2, "Zr 4d": 2, "Si 3p": 2, "the rest": 70}}, "ground_state": {"method": "r²SCAN", "program": "our DFT code", "energy_above_hull_meV_per_atom": 0, "magnetic_order": "none"}, "notes_on_the_results": {"notes": ["The highest energy at which Ba 5p holds most of the states is −10.28 eV, and the next band begins 2.65 eV above that."]}, "run_times": {"this_property": ["Our DFT code, r²SCAN single point with density of states, 2 runs (28 atoms, 75 k-points, 600-point k-mesh for the density of states): 45 to 46 s each on 16 vCPUs (AMD EPYC).", "Of these, the runs added for the analysis of the shells (methods run: r²SCAN) used 12 vCPU-minutes.", "Of these, the runs added for the analysis of the band edges (methods run: r²SCAN) used 12 vCPU-minutes.", "A calculation may also rest on runs that weren't added for it."]}}